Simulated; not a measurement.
{"film": "porous organosilicate glass (SiCOH) with two methyl groups to three Si", "gas": "Xe", "method": "Plane-wave PAW DFT in VASP 6.6.1, at Γ, in fixed periodic cells with one neutral molecule or atom of the gas. The learned potential PET-MAD-S 1.6, with D3, proposed the sites and paths, and chose the optimiser's steps. Any structure here was then relaxed on r²SCAN+rVV10's own forces, with a cutoff of 400 eV and VASP's standard PAW datasets for most non-metals. Those settings also gave the vibrations, and leave multiple bonds such as N₂'s about 1% too long. Energies are single points at those structures, with more accurate datasets and a cutoff of 600 eV, in r²SCAN+rVV10, rev-vdW-DF2, PBE0-D3(BJ) and r²SCAN. The last lacks long-range dispersion, and any of them may prefer another site or path than the first's. Spin is assumed to be absent. Energies have no zero-point or thermal term, unless they say so.", "cells": "The film is modelled by 5 periodic cells, with no surface, which were chosen from 12 for a low energy and a wide gap. Each was built from chosen groups, with no dangling bond, by Wooten, Winer and Weaire's bond switching on our own rough springs, at a chosen 1.12 g/cm³ and around a pore about 1 nm wide, so its chemistry is assumed, and a deposited film has more defects. The learned potential PET-MAD-S 1.6 then relaxed each, with or without a brief anneal, and kept whichever of 50 or more local disturbances lowered it, and r²SCAN+rVV10 relaxed it to zero stress. This case tried 5 of them, with their atoms relaxed again in VASP.", "check_against_measurements": "This case has no verdict of its own. r²SCAN+rVV10's medians, with zero-point energy, were compared with measurements by marks that were set beforehand. Plain, melt-quenched amorphous SiO₂ passes, against silica glass. For He, Ne, H₂, O₂, Ar and N₂ the barriers to diffusion are off by 0.11 eV (14%) on average, and the permeabilities, at 200 to 1,000 °C, by a factor of 5. With Kr too, the permeabilities' activation energies are off by 0.16 eV (19%). Ar's barriers are too high, and O₂'s and N₂'s too low. SiO₂ of ordinary density that was built by bond switching is too open: its permeabilities are about 30 times too high, and their activation energies just miss their mark of 25%. A looser set of four barriers to diffusion, whose real films may differ from these cells, is off by 44%, and misses its mark of 35%. He's in amorphous ZrSiO₄ is within 1%, and water's is too low by under 10% in SiO₂ and by about a quarter in porous SiCOH, but H₂'s in hydrogenated carbon is six times too high. Against membranes that probably have pores or defects, with no mark, the activation energies of He and H₂ in SiC:H are six to eight times too high, and in the most methylated SiCOH, He's is about 20% too high and CO₂'s a third of the measured one. So a deposited film may pass a gas far more easily than these cells do.", "known_errors": "These are of the barrier to permeation in r²SCAN+rVV10, with percentages of the values' mean size. A case's cells scatter by 0.42 eV (37%) on average, as a standard deviation, so a median of five is itself rough. In cells of 22 films, nearly all of light elements, eight k-points or single points in a second code (our DFT code) each moved it by under 0.01 eV (under 1%) on average. Relaxing at the final settings moved it by 0.02 eV (1%), mostly through one cell that fell by a fifth. In the learned potential, eight copies of the cell with one molecule lowered it by 0.04 eV (3%) on average, and by up to 0.12 eV, in the 20 that converged. A harder search from another seed gave the same value, to 0.03 eV, in 24 of 28 cells, a lower one in two, a higher one in one, and no path in one. ", "film_alone": {"atoms_in_a_cell": {"Si": 27, "C": 18, "O": 45, "H": 54}, "density_g_per_cm3": 1.32, "median_gap_at_Γ_eV": {"r²SCAN+rVV10": 6.24, "rev-vdW-DF2": 5.26, "PBE0-D3(BJ)": 7.77, "r²SCAN": 6.38}}, "definitions": "A cell's path is the lowest that was found on which the gas can go on without end, in any one direction, through the periodic film. A window is a narrow place between two voids, and a top is a maximum of the energy along a path. The barrier to permeation is the highest top's energy minus the free gas's, and is negative where the whole path lies below that. The barrier to diffusion is that top's energy minus the cell's lowest site's, for a gas that has come to equilibrium among the sites. The gas has to stay whole, with no new covalent bond, though it may bind to a metal's ion, and H₂O, NH₃, HF and H₂ to any cation. Nothing here includes pinholes, cracks, grain boundaries, pores wider than a cell or transport after a reaction, any of which can carry far more in a real film. The potential searched the windows, dropping any hop in which the gas reacts, and it alone shows that a path joins up. DFT converged those of its tops that could be the highest, and their rivals, and then relaxed to both sides of the highest. A ring is a loop of the film's bonds at that top. The gas is followed in straight lines from the top to the minima on both sides, and may cross the smallest ring well before or after the top, which counts only if that ring is still whole. A larger ring is also named if one was found around the gas at the top. A top's lowest vibration is taken for the one along the path, and is left out. The gas's vibrations are harmonic, with the film held. One whose force constant is negative or under 0.05 eV/Å² is listed as soft, and is raised to that wherever it's used. The film's strain energy is that of its atoms as they stand, with the gas taken away, minus the relaxed film's. Two of the film's atoms count as bonded up to 0.33 Å beyond their covalent radii's sum, but not a metal to a metal, Si or Ge, nor two cations that only share an edge. A bond is listed as broken or made only if their distance also changes by more than 0.5 Å.", "cells_with_a_value": 5, "doubts": ["Some of these results are doubtful; see the notes after them."], "median_barrier_to_permeation_eV": {"r²SCAN+rVV10": -0.07, "rev-vdW-DF2": -0.05, "PBE0-D3(BJ)": -0.13, "r²SCAN": 0.1}, "methods_with_dispersion_agree_on_that": {"on_the_sign": true, "spread_eV": 0.08, "as_a_percent_of_r²SCAN+rVV10's": 114}, "median_barrier_to_diffusion_eV": {"r²SCAN+rVV10": 0.22, "rev-vdW-DF2": 0.25, "PBE0-D3(BJ)": 0.21, "r²SCAN": 0.2}, "r²SCAN+rVV10's_medians_with_the_gas's_zero-point_energy_eV": {"permeation": -0.07, "diffusion": 0.22}, "rough_permeability": {"about": "By transition-state theory at each cell's highest top alone: (kT/h) × (q_top/q_gas) × exp(−E/kT) × L²/(3V) ÷ RT. E is the barrier to permeation with no zero-point energy, L the path's repeat and V the cell's volume. q_top is the partition function of the gas's vibrations there, less the lowest, and q_gas the free ideal gas's in a unit volume, both from the bottoms of their wells. Every method takes r²SCAN+rVV10's vibrations. For a dilute gas, the flux through a film is this times the difference in pressure, divided by the thickness. It leaves out other paths and tops, tunnelling, the film's own motion and any change in the film on heating. It's therefore uncertain by a power of ten at best, and by many where the barrier is high, the film is cold or the cells differ.", "median_log10_of_mol_per_m_s_Pa": {"25 °C": {"r²SCAN+rVV10": -12.7, "rev-vdW-DF2": -13.0, "PBE0-D3(BJ)": -11.7, "r²SCAN": -15.6}, "200 °C": {"r²SCAN+rVV10": -13.0, "rev-vdW-DF2": -13.2, "PBE0-D3(BJ)": -12.4, "r²SCAN": -14.9}, "400 °C": {"r²SCAN+rVV10": -13.2, "rev-vdW-DF2": -13.3, "PBE0-D3(BJ)": -12.8, "r²SCAN": -14.5}}, "r²SCAN+rVV10's_in_each_cell": {"25 °C": [-13.2, -12.7, -10.9, -12.1, -12.8], "200 °C": [-13.4, -13.0, -11.8, -12.7, -13.1], "400 °C": [-13.5, -13.2, -12.2, -13.0, -13.2]}}, "by_cell": {"cell 1": {"search": "The potential tried 74 windows and relaxed 31 hops among 43 sites, in 12,526 force calls. The path repeats after 13.3 Å. DFT was run at 3 of its 6 tops, and at 10 of rival paths.", "highest_top": {"energy_above_the_free_gas_eV": {"r²SCAN+rVV10": -0.04, "rev-vdW-DF2": -0.01, "PBE0-D3(BJ)": -0.08, "r²SCAN": 0.17}, "r²SCAN+rVV10": {"it_is": "the highest of a few structures that were relaxed across the path, as no saddle converged near the proposed one", "zero-point_energy_above_the_free_gas's_eV": 0.01, "gas's_wavenumbers_per_cm": [40, 50], "nearest_contacts_Å": "Xe···H 3.01, Xe···H 3.04, Xe···H 3.10, Xe···H 3.13, Xe···H 3.31, Xe···H 3.41", "gas's_Bader_charge": 0.02, "from_its_centre_to_the_untouched_film's_nearest_atom_Å": 2.39, "film's_largest_move_Å": "H 1.00", "film's_strain_energy_eV": 0.13, "film's_bonds_changed": "none", "film's_atoms_within_4_Å_of_that_centre": "H 1.87 1.11 -2.08; H -3.00 0.06 0.46; H 1.83 -1.04 2.28; H 1.15 -2.91 0.12; H -2.01 0.74 2.52; H 1.88 -0.51 -2.80; H -1.85 2.36 1.81; C 2.13 0.54 -2.97; O 0.91 1.90 3.08; H -3.59 -0.88 -0.92; C -1.93 1.81 2.75; C -3.89 -0.19 -0.12; C 2.25 -0.63 3.20"}}, "barrier_to_diffusion_eV": {"r²SCAN+rVV10": 0.22, "rev-vdW-DF2": 0.25, "PBE0-D3(BJ)": 0.22, "r²SCAN": 0.21}, "the_step_across_that_top_in_r²SCAN+rVV10": {"gas's_move_Å": 0.2, "film's_largest_move_Å": 0.6, "top_above_the_minima_on_its_two_sides,_at_the_relaxations'_settings_eV": [0.21, 0.2]}}, "cell 2": {"search": "The potential tried 73 windows and relaxed 29 hops among 29 sites, in 10,125 force calls. The path repeats after 13.3 Å. DFT was run at 5 of its 5 tops, and at 1 of rival paths.", "highest_top": {"energy_above_the_free_gas_eV": {"r²SCAN+rVV10": -0.07, "rev-vdW-DF2": -0.05, "PBE0-D3(BJ)": -0.12, "r²SCAN": 0.1}, "r²SCAN+rVV10": {"it_is": "the highest of a few structures that were relaxed across the path, as no saddle converged near the proposed one", "zero-point_energy_above_the_free_gas's_eV": 0.01, "gas's_wavenumbers_per_cm": [30, 60], "nearest_contacts_Å": "Xe···H 2.88, Xe···H 3.11, Xe···H 3.16, Xe···H 3.21, Xe···H 3.42, Xe···H 3.61", "gas's_Bader_charge": 0.02, "from_its_centre_to_the_untouched_film's_nearest_atom_Å": 2.45, "film's_largest_move_Å": "H 0.64", "film's_strain_energy_eV": 0.05, "film's_bonds_changed": "none", "film's_atoms_within_4_Å_of_that_centre": "H -0.90 1.78 -2.08; H 1.67 -1.08 2.40; H -0.16 -2.83 1.39; H 1.00 1.79 2.47; H 1.11 -3.23 0.22; H -0.90 -2.93 -1.90; H 3.01 -1.59 1.35; H -1.69 3.10 -1.20; C -1.30 2.79 -2.17; C 0.36 -3.65 0.89; C 2.73 -1.34 2.38; H -2.41 -2.11 -2.33"}}, "barrier_to_diffusion_eV": {"r²SCAN+rVV10": 0.25, "rev-vdW-DF2": 0.27, "PBE0-D3(BJ)": 0.24, "r²SCAN": 0.2}, "the_step_across_that_top_in_r²SCAN+rVV10": {"gas's_move_Å": 3.8, "film's_largest_move_Å": 0.2, "smallest_ring_found_that_the_gas_passes_through": "our search found none, but can miss a large one", "top_above_the_minima_on_its_two_sides,_at_the_relaxations'_settings_eV": [0.12, 0.12]}}, "cell 3": {"search": "The potential tried 75 windows and relaxed 46 hops among 42 sites, in 10,644 force calls. The path repeats after 12.9 Å. DFT was run at 8 of its 9 tops, and at 0 of rival paths.", "highest_top": {"energy_above_the_free_gas_eV": {"r²SCAN+rVV10": -0.15, "rev-vdW-DF2": -0.15, "PBE0-D3(BJ)": -0.21, "r²SCAN": -0.02}, "r²SCAN+rVV10": {"zero-point_energy_above_the_free_gas's_eV": 0.0, "gas's_wavenumbers_per_cm": [20, 30], "nearest_contacts_Å": "Xe···H 3.35, Xe···H 3.39, Xe···H 3.53, Xe···H 3.76, Xe···O 3.80, Xe···C 3.94", "gas's_Bader_charge": 0.01, "from_its_centre_to_the_untouched_film's_nearest_atom_Å": 2.98, "film's_largest_move_Å": "H 0.52", "film's_strain_energy_eV": 0.02, "film's_bonds_changed": "none", "film's_atoms_within_4_Å_of_that_centre": "H 2.10 2.16 -1.46; H -1.05 -3.14 0.74; H -0.11 -3.46 -0.73; H 3.32 1.74 -0.24; O 3.30 -0.88 -1.66; C 3.16 1.96 -1.31; C -0.71 -3.93 0.05"}}, "barrier_to_diffusion_eV": {"r²SCAN+rVV10": 0.09, "rev-vdW-DF2": 0.1, "PBE0-D3(BJ)": 0.08, "r²SCAN": 0.05}, "the_step_across_that_top_in_r²SCAN+rVV10": {"gas's_move_Å": 4.6, "film's_largest_move_Å": 0.2, "smallest_ring_found_that_the_gas_passes_through": "our search found none, but can miss a large one", "top_above_the_minima_on_its_two_sides,_at_the_relaxations'_settings_eV": [0.07, 0.08]}}, "cell 4": {"search": "The potential tried 72 windows and relaxed 25 hops among 26 sites, in 8,946 force calls. The path repeats after 12.6 Å. DFT was run at 6 of its 6 tops, and at 4 of rival paths.", "highest_top": {"energy_above_the_free_gas_eV": {"r²SCAN+rVV10": -0.11, "rev-vdW-DF2": -0.09, "PBE0-D3(BJ)": -0.18, "r²SCAN": 0.06}, "r²SCAN+rVV10": {"it_is": "the highest of a few structures that were relaxed across the path, as no saddle converged near the proposed one", "zero-point_energy_above_the_free_gas's_eV": 0.01, "gas's_wavenumbers_per_cm": [40, 40], "nearest_contacts_Å": "Xe···H 3.04, Xe···H 3.07, Xe···H 3.12, Xe···O 3.48, Xe···H 3.72, Xe···H 3.80", "gas's_Bader_charge": 0.02, "from_its_centre_to_the_untouched_film's_nearest_atom_Å": 2.52, "film's_largest_move_Å": "H 0.76", "film's_strain_energy_eV": 0.06, "film's_bonds_changed": "none", "film's_atoms_within_4_Å_of_that_centre": "H -1.65 -2.42 0.80; H 1.41 2.51 -1.07; H -0.68 0.77 2.95; O 1.02 -1.76 -2.82; H 1.50 3.37 0.48; H -1.18 -2.61 2.50; C 2.02 3.19 -0.47; O 1.99 -3.19 -0.85; C -1.64 -3.12 1.64; O 0.31 0.44 -3.95"}}, "barrier_to_diffusion_eV": {"r²SCAN+rVV10": 0.14, "rev-vdW-DF2": 0.15, "PBE0-D3(BJ)": 0.1, "r²SCAN": 0.1}, "the_step_across_that_top_in_r²SCAN+rVV10": {"gas's_move_Å": 5.2, "film's_largest_move_Å": 0.4, "smallest_ring_found_that_the_gas_passes_through": "our search found none, but can miss a large one", "top_above_the_minima_on_its_two_sides,_at_the_relaxations'_settings_eV": [0.09, 0.12]}}, "cell 5": {"search": "The potential tried 71 windows and relaxed 13 hops among 22 sites, in 6,836 force calls. The path repeats after 17.5 Å. DFT was run at 3 of its 8 tops, and at 1 of rival paths.", "highest_top": {"energy_above_the_free_gas_eV": {"r²SCAN+rVV10": -0.07, "rev-vdW-DF2": -0.03, "PBE0-D3(BJ)": -0.13, "r²SCAN": 0.2}, "r²SCAN+rVV10": {"it_is": "a converged saddle", "zero-point_energy_above_the_free_gas's_eV": 0.01, "gas's_wavenumbers_per_cm": [40, 70], "nearest_contacts_Å": "Xe···H 2.84, Xe···H 3.14, Xe···O 3.26, Xe···H 3.41, Xe···H 3.42, Xe···O 3.61", "gas's_Bader_charge": 0.03, "from_its_centre_to_the_untouched_film's_nearest_atom_Å": 2.54, "film's_largest_move_Å": "H 0.80", "film's_strain_energy_eV": 0.14, "film's_bonds_changed": "none", "film's_atoms_within_4_Å_of_that_centre": "H -0.21 0.00 2.83; H -1.55 2.50 -1.10; O 0.58 -0.44 -3.18; H -0.14 3.36 -0.52; H 1.44 -0.58 3.05; O -1.10 -2.34 -2.52; C 0.50 -0.39 3.56; O -0.92 -3.45 0.78; O 1.65 -3.00 1.29; C -0.95 3.40 -1.24; H -3.56 0.42 -1.30; Si -0.73 -1.25 -3.65; O 0.74 2.22 -3.15"}}, "barrier_to_diffusion_eV": {"r²SCAN+rVV10": 0.24, "rev-vdW-DF2": 0.27, "PBE0-D3(BJ)": 0.21, "r²SCAN": 0.26}, "the_step_across_that_top_in_r²SCAN+rVV10": {"gas's_move_Å": 4.4, "film's_largest_move_Å": 1.0, "smallest_ring_found_that_the_gas_passes_through": "our search found none, but can miss a large one", "top_above_the_minima_on_its_two_sides,_at_the_relaxations'_settings_eV": [0.14, 0.22]}}}, "notes_on_the_results": {"doubts": ["Across cell 1's highest top the gas's centre moves only 0.2 Å, so there it only turns or shifts, and a lower path may avoid that.", "In cell 1, r²SCAN+rVV10 confirmed no saddle at 1 of the path's tops, and slid well aside and below the proposal there, so the value may be too low."]}, "run_times": ["r²SCAN+rVV10 relaxation and vibrations of the free gas, in VASP (1 atoms): 48 s on 16 vCPUs (AMD EPYC).", "single points in r²SCAN+rVV10, then rev-vdW-DF2, then r²SCAN, then PBE0-D3(BJ), in VASP, 16 runs (1 to 145 atoms): 169 to 4,183 s each on 16 vCPUs (AMD EPYC, Intel Xeon).", "r²SCAN+rVV10 relaxation of the film alone, in VASP, 10 runs (144 atoms): 348 to 1,142 s each on 16 vCPUs (AMD EPYC, Intel Xeon).", "the search for sites and paths with the learned potential PET-MAD-S 1.6, 5 runs (145 atoms): 1,180 to 1,903 s each on 16 vCPUs (AMD EPYC, Intel Xeon).", "r²SCAN+rVV10 relaxation of the gas at a site, in VASP, 20 runs (145 atoms): 207 to 1,072 s each on 16 vCPUs (AMD EPYC, Intel Xeon).", "r²SCAN+rVV10 search for the saddle at a top, in VASP, 41 runs (145 atoms): 664 to 5,936 s each on 16 vCPUs (AMD EPYC, Intel Xeon).", "r²SCAN+rVV10 relaxations from both sides of the highest top, in VASP, 5 runs (145 atoms): 1,121 to 3,980 s each on 16 vCPUs (AMD EPYC).", "single points in r²SCAN+rVV10, in VASP, 10 runs (144 atoms): 442 to 594 s each on 16 vCPUs (AMD EPYC, Intel Xeon).", "r²SCAN+rVV10 vibrations of the gas in the held film, in VASP, 10 runs (145 atoms): 428 to 1,019 s each on 16 vCPUs (AMD EPYC, Intel Xeon)."]}